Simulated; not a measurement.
{"formula": "ZnHfF6", "space_group": "Fm-3m", "property": "Seebeck coefficient against doping and temperature", "of": {"carriers": "electrons"}, "method": {"name": "Boltzmann equation at a constant relaxation time, on HSE06's bands with spin–orbit coupling, as our own script fitted them to its levels and r²SCAN's", "program": "The DFT code and BoltzTraP2 26.3.1", "known_error": "In our only tests with gaps over 1 eV in r²SCAN, on three oxides and TiCoSb, whose gaps reach 2.2 eV, it fell short of all 14 measured coefficients, typically by a third."}, "notes": ["BoltzTraP2 interpolated the bands from 95 k-points that symmetry leaves distinct, and misses further points near the edges by about 2 meV.", "Each mass is that of one parabolic band with as many electrons and the same conductivity or Seebeck coefficient.", "While one sign of carrier conducts, the coefficient depends on how the relaxation time changes with energy, and not on its length. The second set of values has scattering in proportion to the density of states, which in doped crystals missed measurements by more, nearly always falling short, and sometimes had the wrong sign.", "Doping only moves the Fermi level in the static crystal's bands, which is crude at 10²¹ per cm³. Phonon drag and polarons are left out, and whether the crystal can be so doped or so heated isn't calculated.", "The remaining notes are on the crystal's structure and ground state.", "The gap of a halide in r²SCAN is typically 25 to 35% too narrow, by our tests."], "caution": "Some of these results are doubtful; see the notes after them.", "values": {"net_doping_per_cm3": [1e+18, 1e+19, 1e+20, 1e+21], "seebeck_coefficient_microvolt_per_K": {"300 K": [-424, -232, -77, null], "600 K": [-513, -316, -136, null], "900 K": [-567, -370, -184, null]}, "seebeck_coefficient_with_scattering_by_density_of_states_microvolt_per_K": {"300 K": [-375, -188, -53, null], "600 K": [-466, -271, -98, null], "900 K": [-518, -321, -140, null]}, "conductivity_over_relaxation_time_1e18_per_ohm_m_s": {"300 K": [0.048, 0.48, 4.8, null], "600 K": [0.047, 0.47, 4.6, null], "900 K": [0.046, 0.46, 4.5, null]}, "fermi_level_above_the_conduction_band_bottom_eV": {"300 K": [-0.06, 0.0, 0.13, null], "600 K": [-0.18, -0.05, 0.11, null], "900 K": [-0.32, -0.13, 0.08, null]}, "conductivity_mass_in_electron_masses": {"300 K": [0.59, 0.59, 0.59, null], "600 K": [0.6, 0.6, 0.61, null], "900 K": [0.61, 0.61, 0.63, null]}, "seebeck_mass_in_electron_masses": {"300 K": [0.58, 0.59, 0.58, null], "600 K": [0.58, 0.58, 0.58, null], "900 K": [0.59, 0.59, 0.6, null]}, "highest_power_factor_over_relaxation_time_1e10_W_per_m_K2_s": {"300 K": 3.3, "600 K": 9.9, "900 K": 18}, "doping_at_that_power_factor_per_cm3": {"300 K": 4e+19, "600 K": 6e+20, "900 K": 5e+20}, "seebeck_coefficient_at_that_power_factor_microvolt_per_K": {"300 K": -129, "600 K": -61, "900 K": -95}, "with_a_coefficient_of_at_least_100_microvolt_per_K": {"highest_power_factor_over_relaxation_time_1e10_W_per_m_K2_s": {"600 K": 8.6, "900 K": 18}, "doping_at_that_power_factor_per_cm3": {"600 K": 9e+19, "900 K": 4e+20}, "seebeck_coefficient_at_that_power_factor_microvolt_per_K": {"600 K": -142, "900 K": -100}}, "gap_of_these_bands_eV": 8.57}, "structure": {"cell": {"a": 8.029}, "sites": [["Zn", "4a", 0, 0, 0], ["Hf", "4b", 0.5, 0.5, 0.5], ["F", "24e", 0.251, 0, 0]], "relaxed_in": "r²SCAN", "starting_structure": "a calculated one from the Open Quantum Materials Database"}, "ground_state": {"method": "r²SCAN", "program": "dft", "energy_above_hull_meV_per_atom": 14, "magnetic_order": "none"}, "notes_on_the_results": {"notes": ["The bands are r²SCAN's, corrected by a fit to HSE06's own levels at 72 k-points. Near the edges the fit misses a point that is left out of it by about 11 meV, on average.", "The bands have a gap of 8.57 eV, against a gap of 6.83 eV in r²SCAN with spin–orbit coupling.", "Within 0.3 eV of their bottom, the conduction bands have minima at Γ (one valley).", "A null Seebeck coefficient at one doping is where the Fermi level would lie over 0.5 eV beyond the gap, which wasn't calculated.", "The highest power factor is sought among the dopings of 10¹⁷ to 10²¹ per cm³ that give the coefficient the carriers' own sign, and leave the Fermi level within 0.5 eV of the gap. At 600 and 900 K its coefficient is under 100 μV/K in size, so the carriers' own conduction of heat would leave a poor thermoelectric."]}, "run_times": {"this_property": ["r²SCAN+SOC single point with band energies, 4 runs (8 atoms, 4×4×4 k-mesh): from 5 s (bands at 7 k-points) to 14 s (bands at 20 k-points) on 4 vCPUs (AMD EPYC), summing to 35 s.", "r²SCAN+SOC single point with band energies (8 atoms, 4×4×4 k-mesh, bands at 110 k-points): 16 s on 16 vCPUs (AMD EPYC).", "Gaussian-process model of a hybrid's correction to the bands, 4 runs: 1 to 2 s each on 4 vCPUs (Intel Xeon), summing to 6 s.", "HSE06+SOC single point with band energies, 3 runs (8 atoms, 3×3×3 k-mesh, light settings): from 28 s (bands at 20 k-points) to 55 s (bands at 28 k-points) on 16 vCPUs (AMD EPYC), summing to 2.0 min.", "BoltzTraP2, band interpolation and Boltzmann transport (8 atoms, 12 bands, 95 irreducible k-points): 6 s on 4 vCPUs (AMD EPYC).", "BoltzTraP2, band interpolation and search for valleys (8 atoms, 12 bands, 95 irreducible k-points): 2 s on 4 vCPUs (Intel Xeon).", "Together these used 40 vCPU-minutes."]}}